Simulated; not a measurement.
{"formula": "Sc4FePd3", "space_group": "P4/mmm", "property": "relaxed structure and formation energy", "method": {"name": "r²SCAN", "program": "dft", "known_error": "On magnetic metals in our tests, it missed measured formation enthalpies by 0.08 eV per atom and volumes by 2% on average. Its competing phases and elements may have used any of our builds. Put on one zero, their energies agreed within 0.13 meV per atom in nine of ten, but about one magnetic run in fifty ended in another state."}, "notes": ["A learned potential took the relaxation's first steps, and DFT finished it. No distortion of lower symmetry was looked for, except any that an order of spins or orbitals brings, so the crystal may be unstable against one.", "The hull is built from a list of measured and predicted phases of these elements, in the same method. Most of those were relaxed by a learned potential and then loosely by DFT, which in a few left the potential's cell as it was.", "In our tests the cohesive energies of 22 transition metals missed by 0.4 eV per atom on average, and a compound carries its elements' errors in proportion.", "The states at the Fermi level are averaged over about 0.1 eV.", "A label such as Sc1 counts that element's sites, in the structure's order.", "Our list of phases has no other structure of this formula, so none was compared.", "r²SCAN puts the magnetic metals Cr, Fe and Co too low in energy beside many of their compounds, so one that has been made can seem unstable, most of all where that element is among its competing phases. In our tests, the formation energies of CoSb, Co₂P, Zr₂Co, HfCo₂, FeGe, FeSi and Cr₃Si lay about 0.1 to 0.2 eV per atom above measured ones, but those of Pt's alloys with Cr or Fe (CrPt₃, FePt, FePt₃ and Fe₃Pt) lay about as far below.", "r²SCAN can give a metal moments that are too large, or that the real one lacks, and can choose the wrong order."], "caution": "Some of these results are doubtful; see the notes after them.", "structure": {"cell": {"a": 3.278, "c": 13.019}, "sites": [["Sc", "2g", 0, 0, 0.1187], ["Sc", "2g", 0, 0, 0.3734], ["Fe", "1c", 0.5, 0.5, 0], ["Pd", "1d", 0.5, 0.5, 0.5], ["Pd", "2h", 0.5, 0.5, 0.252]], "relaxed_in": "r²SCAN", "before_relaxation": {"source": "a calculated one from the Alexandria database", "space_group": "P4/mmm", "cell": {"a": 3.227, "c": 13.305}, "sites": [["Sc", "2g", 0, 0, 0.1121], ["Sc", "2g", 0, 0, 0.3704], ["Fe", "1c", 0.5, 0.5, 0], ["Pd", "1d", 0.5, 0.5, 0.5], ["Pd", "2h", 0.5, 0.5, 0.2454]]}}, "values": {"formation_energy_eV_per_atom": -0.668, "energy_above_hull_meV_per_atom": 54, "cohesive_energy_eV_per_atom": 4.8, "band_gap_eV": 0.0, "states_at_fermi_level_per_eV_per_atom": 0.7, "unenhanced_sommerfeld_coefficient_mJ_per_K2_per_mol_of_atoms": 1.66, "density_g_per_cm3": 6.59, "volume_Å3_per_atom": 17.48, "magnetic_order": "ferromagnetic", "kind_of_order_is_decided_in_this_method": false, "net_moment_μB_per_formula_unit": 1.24, "dimensions_of_bonding": 3, "is_polar": false, "nearest_neighbours_Å": {"Sc–Fe": 2.79, "Sc–Pd": 2.81}, "neighbours": {"Sc1": "4 Fe at 2.79 Å, 4 Pd at 2.90 Å and 6 Sc (1 at 3.09, 4 at 3.28 and 1 at 3.32 Å)", "Sc2": "8 Pd (4 at 2.81 and 4 at 2.84 Å) and 6 Sc (4 at 3.28, 1 at 3.30 and 1 at 3.32 Å)", "Fe": "8 Sc at 2.79 Å, 4 Fe at 3.28 Å and 2 Pd at 3.28 Å", "Pd1": "8 Sc at 2.84 Å and 6 Pd (2 at 3.23 and 4 at 3.28 Å)", "Pd2": "8 Sc (4 at 2.81 and 4 at 2.90 Å), 5 Pd (1 at 3.23 and 4 at 3.28 Å) and 1 Fe at 3.28 Å"}, "lowest_mixture_of_other_formulas": [{"formula": "ScPd", "space_group": "Pm-3m", "share_of_atoms": 0.625, "formation_energy_eV_per_atom": -0.908, "structure_is_from": "the Materials Project"}, {"formula": "ScFe2", "space_group": "Fd-3m", "share_of_atoms": 0.188, "formation_energy_eV_per_atom": -0.164, "structure_is_from": "the Materials Project"}, {"formula": "Sc2Pd", "space_group": "Fd-3m", "share_of_atoms": 0.188, "formation_energy_eV_per_atom": -0.662, "structure_is_from": "the Materials Project"}], "energy_above_that_mixture_meV_per_atom": 54}, "notes_on_the_results": {"notes": ["The formation energy is relative to hcp Sc (ferromagnetic in r²SCAN, unlike the real metal; the moments lower that metal by about 40 meV per Sc atom), ferromagnetic bcc Fe and fcc Pd (ferromagnetic in r²SCAN, unlike the real metal; the moments lower that metal by about 10 meV per Pd atom).", "The magnetic order is undecided, since the lowest states are too close to rank with confidence."]}, "run_times": {"relaxation_and_ground_state": ["The learned potential PET-OMat, first guess at the structure, which DFT may not use (8 atoms): 10 s on 4 vCPUs (AMD EPYC).", "r²SCAN single point, 10 runs: from 10 s (8 atoms, 288 k-points, light settings) to 46 s (16 atoms, 128 k-points, spin-polarised, light settings) on 4 vCPUs (AMD EPYC), summing to 4.6 min.", "r²SCAN single point, 4 runs (spin-polarised): from 25 s (16 atoms, 144 k-points, light settings) to 73 s (32 atoms, 108 k-points, light settings) on 16 vCPUs (AMD EPYC), summing to 2.9 min.", "r²SCAN relaxation, 4 runs (spin-polarised): from 14 s (8 atoms, 256 k-points, 6 steps) to 62 s (32 atoms, 72 k-points, 6 steps) on 16 vCPUs (AMD EPYC), summing to 2.0 min.", "r²SCAN relaxation (8 atoms, 256 k-points, 6 steps): 19 s on 4 vCPUs (AMD EPYC).", "r²SCAN single point, 2 runs (16 atoms, spin-polarised, light settings): 40 s (144 k-points) and 2.2 min (128 k-points) on 16 vCPUs (AMD EPYC).", "r²SCAN single point (16 atoms, 128 k-points, spin-polarised, light settings): 6.2 min on 4 vCPUs (AMD EPYC).", "r²SCAN single point with band energies (8 atoms, 676 k-points, bands at 169 k-points, spin-polarised): 19 s on 16 vCPUs (AMD EPYC).", "Together these used 2.9 vCPU-hours."]}}